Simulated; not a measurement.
{"formula": "Sc2CoZn", "space_group": "Cmcm", "property": "magnetocrystalline anisotropy and orbital moments", "method": {"name": "r²SCAN with spin–orbit coupling, in the projected form, by second variation, summed by tetrahedra", "program": "dft", "known_error": "On 20 ferromagnetic metals in our tests, given their measured structures and orders, it had the measured easy direction for 16 and the anisotropy constant within a factor of two for 10, but another order can reverse its sign. r²SCAN has no unique form for spins that can tilt. On 60 random magnets with small cells, in the DFT code but with smearing, older PAW data and coarser k-meshes, the spin–orbit part in its multicollinear form, which we trust less, differed from the projected form's by a median of 21%, and had the other sign for 6. In the projected form, second variation came within 10% of self-consistent runs for 56 of the 58 of those that had both."}, "notes": ["The anisotropy is for 0 K, and includes the dipolar energy. We haven't tested the orbital moments against measurements.", "The remaining notes are on the crystal's structure and ground state.", "r²SCAN puts the magnetic metals Cr, Fe and Co too low in energy beside many of their compounds, so one that has been made can seem unstable, most of all where that element is among its competing phases.", "r²SCAN can give a metal moments that are too large, or that the real one lacks, and can choose the wrong order."], "structure": {"cell": {"a": 6.465, "b": 9.258, "c": 4.586}, "sites": [["Sc", "8g", 0.2396, 0.1241, 0.25], ["Co", "4c", 0, 0.8731, 0.25], ["Zn", "4c", 0, 0.3739, 0.25]], "relaxed_in": "r²SCAN", "starting_structure": "a calculated one from the Open Quantum Materials Database"}, "values": {"anisotropy_constant_MJ_per_m3": 0.012, "anisotropy_energy_meV_per_magnetic_atom": 0.0052, "easy_axis": "c", "hard_axis": "a", "direction_is_clear_of_the_k_point_error": true, "spin_magnetisation_T": 0.09, "orbital_moments_μB": {"spins along c": {"Sc": -0.006, "Co": 0.055}, "spins along b": {"Sc": -0.006, "Co": 0.055}}}, "ground_state": {"method": "r²SCAN", "program": "dft", "energy_above_hull_meV_per_atom": 35, "magnetic_order": "ferromagnetic"}, "notes_on_the_results": {"notes": ["Spin–orbit coupling is added to the collinear state by second variation. In r²SCAN the spin moments within atomic spheres are Sc −0.22, Co 1.50, Zn −0.03 μB.", "The easiest direction is c. Spins along b cost 0.0052 meV per magnetic atom more, and along a, the hardest, 0.0334. The barrier between the first two is K = 0.0122 MJ/m³, to within about 0.0030 from the k-points and how they are summed.", "In meV per magnetic atom, the energy along b less that along c is made of +0.0050 from spin–orbit coupling in second variation with smearing, +0.0009 from removing the smearing and −0.0007 from the dipolar fields between the atoms (without a sample's shape). Half the change in each element's spin–orbit energy is Sc −0.0021, Co +0.0083, Zn −0.0012. That splits what two elements cause together equally between them, and would add up to the first part if second order were exact.", "Orbital moments are means over a site's atoms, projected on orthogonalised (Löwdin) atomic orbitals, in second variation, and positive where parallel to the atom's spin.", "The anisotropy field 2|K|/M would be 0.336 T and the hardness 1.36, but no field, magnetic hardness or energy product is given as a value where μ₀M is under 0.2 T.", "The dipolar part is summed over the spin density of the run without spin–orbit coupling. It leaves out each atom's field on itself, taking an atom to be all the points that lie nearest to it.", "In its projected form, r²SCAN sees the spin density only along the direction that is being tested, so a tilt of the spins away from that direction has no exchange field.", "The finest k-mesh has 2,304 points. The directions' energies are summed on it by tetrahedra, which have no smearing but converge more slowly with the k-mesh. The density, the spin and orbital moments and the elements' shares have a Gaussian smearing of 0.1 eV. The PAW data and the cutoff, of 561 eV, are the defaults of the DFT code.", "The remaining notes are on the crystal's structure and ground state.", "The crystal lies 35 meV per atom above another structure of this formula, one from Alexandria in space group P4/mmm."]}, "run_times": {"this_property": ["r²SCAN single point (8 atoms, 288 k-points, spin-polarised): 24 s on 4 vCPUs (Intel Xeon).", "NumPy and SciPy, dipolar sum over the spin density: 5 s on 4 vCPUs (Intel Xeon).", "r²SCAN single point with force-theorem magnetic anisotropy, continued from the converged state (8 atoms, 288 k-points, 2,304-point k-mesh for the non-self-consistent bands, spin-polarised): 4.1 min on 4 vCPUs (Intel Xeon).", "Together these used 18 vCPU-minutes."]}}